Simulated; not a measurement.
{"formula": "Mg3Ni2Ge3", "space_group": "Cmcm", "property": "plasma frequency and Fermi velocity", "method": {"name": "r²SCAN", "program": "The DFT code and BoltzTraP2 26.3.1", "known_error": "In our tests on 28 metals, its plasma frequencies missed the measured ones by 13% in the median and were mostly too high, most of all in the magnets Fe and FeSn, at 1.7 and 2.6 times the measured."}, "notes": ["BoltzTraP2 interpolated the bands from 159 irreducible k-points. The sums over the Fermi surface are at 300 K, without spin–orbit coupling. The plasma frequency is Drude's, unscreened. All electrons are taken to have one mean free path λ, which isn't calculated. Correlations that make electrons heavier are left out."], "values": {"plasma_frequency_eV": 4.55, "rms_fermi_velocity_1e5_m_per_s": 6.21, "resistivity_times_mean_free_path_1e-16_ohm_m2": 15.6, "lowest_plasma_frequency_eV": 3.81, "highest_plasma_frequency_eV": 5.66, "resistivity_times_mean_free_path_along_best_axis_1e-16_ohm_m2": 10.8, "resistivity_times_mean_free_path_along_worst_axis_1e-16_ohm_m2": 21.7}, "structure": {"cell": {"a": 4.052, "b": 9.652, "c": 13.172}, "sites": [["Mg", "4c", 0, 0.1379, 0.25], ["Mg", "8f", 0, 0.4225, 0.1154], ["Ni", "8f", 0, 0.2892, 0.5995], ["Ge", "4c", 0, 0.8449, 0.25], ["Ge", "8f", 0, 0.1245, 0.0382]], "relaxed_in": "r²SCAN", "starting_structure": "a calculated one from the Alexandria database"}, "ground_state": {"method": "r²SCAN", "program": "dft", "energy_above_hull_meV_per_atom": 26, "magnetic_order": "none"}, "notes_on_the_results": {"notes": ["The plasma frequency is 5.66 eV along a, 3.94 along b and 3.81 along c, with a root mean square of 4.55. On their own k-mesh, these sums have 0.33 states per eV and atom at the Fermi level.", "The resistivity times λ is 10.8 × 10⁻¹⁶ Ω m² along a, 18.5 along b and 21.7 along c, with a harmonic mean of 15.6."]}, "run_times": {"this_property": ["r²SCAN single point with band energies, 3 runs (16 atoms, 160 k-points): from 13 s (bands at 60 k-points) to 36 s (bands at 320 k-points) on 16 vCPUs (AMD EPYC), summing to 73 s.", "BoltzTraP2, band interpolation and Boltzmann transport, 2 runs (16 atoms, 9 bands): 8 s (60 irreducible k-points) and 10 s (159 irreducible k-points) on 4 vCPUs (AMD EPYC).", "Together these used 21 vCPU-minutes."]}}